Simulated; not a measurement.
{"formula": "Sr2YTaO6", "space_group": "P2_1/c", "property": "relaxed structure and ground state", "method": {"name": "PBEsol", "program": "dft", "in_general": "The crystal is relaxed with density functional theory in a plane-wave PAW code, using PBEsol, a GGA functional, with spin. DFT starts from a learned potential's guess (PET-MAD or PET-OMat) where that lies near the starting structure, and from the starting structure too where the guess goes far. A few collinear magnetic orders are tried wherever a moment survives, and the relaxation keeps the starting symmetry unless such an order lowers it. All this is at 0 K, for perfectly ordered crystals, without zero-point energy, spin–orbit coupling, a Hubbard U or long-range dispersion forces."}, "structure": {"cell": {"a": 5.771, "b": 5.862, "c": 10.011, "beta": 124.99}, "sites": [["Sr", "4e", 0.2589, 0.0387, 0.7494], ["Y", "2a", 0, 0, 0], ["Ta", "2d", 0.5, 0, 0.5], ["O", "4e", 0.181, 0.0259, 0.2651], ["O", "4e", 0.2677, 0.6969, 0.0427], ["O", "4e", 0.3529, 0.2246, 0.047]], "relaxed_in": "PBEsol", "starting_structure": "a measured one from the Crystallography Open Database", "before_relaxation": {"space_group": "P2_1/c", "cell": {"a": 5.812, "b": 5.859, "c": 10.075, "beta": 125.08}, "sites": [["Sr", "4e", 0.2557, 0.0295, 0.7497], ["Y", "2a", 0, 0, 0], ["Ta", "2d", 0.5, 0, 0.5], ["O", "4e", 0.1883, 0.0196, 0.2635], ["O", "4e", 0.2658, 0.6984, 0.0384], ["O", "4e", 0.3441, 0.2259, 0.041]]}}, "values": {"volume_Å3_per_atom": 13.88, "density_g_per_cm3": 6.48, "formation_energy_eV_per_atom": -3.263, "band_gap_eV": 3.9, "least_direct_gap_eV": 3.94, "magnetic_order": "none"}, "measured": ["Measured at 293 K: a = 5.812 Å, b = 5.859 Å, c = 10.075 Å and β = 125.08° (Howard et al., Acta Crystallographica B, 2005; COD 2100266). The relaxed volume is 1.2% smaller. In the measured cell, the relaxed fractional coordinates put every atom within 0.07 Å of its measured place."], "notes_on_the_results": {"notes": ["Relaxed Sr₂YTaO₆: space group P2_1/c, 20 atoms in the primitive cell, 13.88 Å³ per atom, 6.48 g/cm³", "Neighbours: Sr has 8 O at 2.49 to 2.92 Å [2 more O at 3.34 to 3.36 Å]. Y has 6 O (4 at 2.23 and 2 at 2.24 Å) [YO₆ octahedron]. Ta has 6 O (4 at 1.99 and 2 at 2.00 Å) [TaO₆ octahedron]. O1 has 1 Ta at 1.99 Å, 1 Y at 2.23 Å and 2 Sr at 2.49 and 2.61 Å. O2 has 1 Ta at 1.99 Å, 1 Y at 2.23 Å and 3 Sr (1 at 2.51, 1 at 2.77 and 1 at 2.91 Å). O3 has 1 Ta at 2.00 Å, 1 Y at 2.24 Å and 3 Sr (1 at 2.51, 1 at 2.75 and 1 at 2.92 Å). The shortest Sr–Y distance is 3.39 Å and Sr–Ta 3.40 Å.", "Formation energy: −3.263 eV per atom, from fcc Sr (space group Fm-3m), hcp Y (space group P6_3/mmc), bcc Ta (space group Im-3m) and O₂ molecules.", "Magnetism: no moments survive from a start with parallel spins.", "Band gap (PBEsol): 3.90 eV, indirect, from a point near k = (0.17, 0, −0.32) to Γ. At their nearest, the two edges' k-points lie 0.22 Å⁻¹ apart. The least direct gap is 3.94 eV, at Γ. Here k is in the reciprocal axes of the conventional cell."]}, "run_times": {"this_calculation": ["PBEsol single point, 2 runs (20 atoms): 16 s (36 k-points, spin-polarised) and 25 s (150 k-points) on 4 vCPUs (Intel Xeon).", "PBEsol relaxation (20 atoms, 36 k-points, 5 steps): 17 s on 4 vCPUs (Intel Xeon).", "PBEsol single point with band energies, 2 runs (20 atoms, 36 k-points): 7 s (bands at 96 k-points) and 13 s (bands at 61 k-points) on 16 vCPUs.", "Together these used 9.2 vCPU-minutes."]}}